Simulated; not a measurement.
{"formula": "ThOS", "space_group": "P4/nmm", "property": "the band gap in LAK, TASK, mTASK or HLE17, semilocal stand-ins for a hybrid", "method": {"name": "a meta-GGA made for gaps, starting from the crystal as relaxed in r²SCAN", "program": "VASP 6.6.1", "settings": {"functional": "LAK"}, "run_in": "LAK", "in_general": "Each meta-GGA is self-consistent on the ground state's structure and magnetic order, without spin–orbit coupling. Against measured gaps, our mean signed errors for s–p semiconductors and for insulators over 4.5 eV were: TASK +0.1 and −0.5 eV, mTASK +0.4 and +0.5, LAK −0.2 and −2.4, HLE17 −0.3 and −1.7, and r²SCAN −0.6 and −2.5. All were low for oxides with empty d shells, and TASK averaged −0.7 in oxides and fluorides. VASP gives the levels, and our own scripts find the band edges. Any check in GPAW calls Libxc through a wrapper of our own for LAK and HLE17, and makes some of its PAW files afresh."}, "structure": {"origin_choice": 2, "cell": {"a": 3.977, "c": 6.772}, "sites": [["Th", "2c", 0.25, 0.25, 0.1995], ["O", "2a", 0.75, 0.25, 0], ["S", "2c", 0.25, 0.25, 0.6393]], "relaxed_in": "r²SCAN", "starting_structure": "a measured one from the Crystallography Open Database"}, "values": {"band_gap_in_LAK_in_eV": 1.88, "excess_of_the_least_direct_gap_over_the_band_gap_in_LAK_in_eV": 0}, "notes_on_the_results": {"notes": ["Band gap in LAK, by VASP, on the structure that r²SCAN gave: 1.88 eV, direct, at Γ.", "Band gap in r²SCAN itself, by our DFT code in the ground state: 1.53 eV, direct, at Γ."]}, "run_times": {"this_calculation": ["VASP, LAK ground state and band-edge search (6 atoms, 96 k-points): 3.0 min on 16 vCPUs (AMD EPYC)."]}}